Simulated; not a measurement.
{"formula": "BaAu2Sn2", "space_group": "P4/nmm", "property": "electron–phonon coupling and superconductivity", "method": {"name": "An attempt at harmonic phonons and their coupling to the electrons by linear response in r²SCAN, without spin–orbit coupling", "program": "dft", "known_error": "In our tests, several metals that have been made had an imaginary phonon in PBEsol, and of the 48 that didn't, three had one in r²SCAN."}, "caution": "The crystal's structure or ground state is in some doubt; see the notes after the results.", "structure": {"origin_choice": 2, "cell": {"a": 4.844, "c": 11.214}, "sites": [["Ba", "2c", 0.25, 0.25, 0.2421], ["Au", "2a", 0.75, 0.25, 0], ["Au", "2c", 0.25, 0.25, 0.6303], ["Sn", "2b", 0.75, 0.25, 0.5], ["Sn", "2c", 0.25, 0.25, 0.876]], "relaxed_in": "r²SCAN", "starting_structure": "a measured one from the Crystallography Open Database"}, "values": {"electron_phonon_coupling_lambda": null, "superconducting_temperature_K": null}, "ground_state": {"method": "r²SCAN", "program": "dft", "energy_above_hull_meV_per_atom": 0, "magnetic_order": "none"}, "notes_on_the_results": {"notes": ["No value is given. In r²SCAN it has an imaginary harmonic phonon, of 1.1i meV at Γ, with 432 k-points. An earlier run, on another mesh of 64 k-points, found the phonons at that same wavevector real. So that mode depends on the meshes, and these runs don't settle whether the crystal is stable. Over the two modes of that frequency, Au has 56% of the atoms' mean square displacement and Sn 41%. That displacement is 100% in the plane of a and b. Of the mean square motion between Au and its nearest neighbours (Sn), nearly all is across the bonds. The interpolated phonons have a larger imaginary one, of 1.9i meV, which may be a real instability or the interpolation's fault. There were 4 runs, in which the phonons' mesh, the k-points and the Fermi surface's mesh stood for supercells of the following widths. At 11, 34 and 90 Å, a calculated phonon was imaginary, at 1.3i meV. At 14, 27 and 110 Å, some phonons came out imaginary between the calculated wavevectors. At 18, 35 and 106 Å, a calculated phonon was imaginary, at 1.4i meV. At 18, 53 and 106 Å, a calculated phonon was imaginary, at 1.1i meV. Spin–orbit coupling is left out, which may matter with Au.", "The remaining notes are on the crystal's structure and ground state.", "Learned potentials relaxed some other structures of this formula and put them higher, and DFT didn't calculate them, so one may still be lower."]}, "run_times": {"this_property": ["r²SCAN single point, 2 runs (10 atoms): 8 s (32 k-points) and 20 s (300 k-points) on 4 vCPUs (AMD EPYC).", "r²SCAN relaxation (10 atoms, 144 k-points, 2 steps): 8 s on 16 vCPUs (AMD EPYC).", "r²SCAN DFPT electron–phonon coupling with its ground state, Boltzmann resistivity and Eliashberg equations, completed despite an imaginary phonon, 4 runs (10 atoms): from 15 min (243 k-points, 9-point q-mesh, 4,608-point fine k- and q-mesh) to 34 min (432 k-points, 16-point q-mesh, 3,456-point fine k- and q-mesh) on 60 vCPUs (Intel Xeon), summing to 93 min.", "Together these used 93 vCPU-hours."]}}